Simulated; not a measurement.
{"guest": "F", "face": "W(110)", "about": "F in place of W, from the face inwards. That bears on whether it gathers at the face of a growing film of W, or is buried in it.", "method": "Plane-wave PAW DFT in VASP 6.6.1, with its usual datasets at 450 eV. rev-vdW-DF2 made the structures, from the proposals of the learned potential PET-MAD. RPBE, BEEF-vdW and r²SCAN+rVV10 are single points on those, with all lengths scaled to each one's own lattice. The face is an ideal one, in a small cell with no other defect, and energies are electronic unless they say otherwise. The slab is W48, 11.1 Å thick with its lowest 16 atoms held, in a cell of 0.57 nm² by 24.7 Å. Its k-mesh is 3×3 for structures and 5×5 for energies, which are extrapolated from a Gaussian smearing of 0.2 eV, and have a dipole correction. The slab's runs have no spin, and each state was tested for a magnet from one start in rev-vdW-DF2. Against rev-vdW-DF2's, lengths are +0.8% in RPBE, +0.5% in BEEF-vdW, -0.1% in r²SCAN+rVV10. The guest is counted from HF less ½ H2, in the gas, and the atom that it replaces from solid W.", "search": "One W atom was replaced in each of 3 of its planes. At each site, PET-MAD relaxed 32 starts up to 1.5 Å off the site, and DFT the lowest one or two that stayed within 2.4 Å of it and left the other atoms on theirs. Any structure in which whole planes of the film had slid was set aside, even if lower, since these values are for the unfaulted film. The guest may be lower between the atoms, on top of the face, or where a neighbour has filled the site, none of which is sought here, and nor is any barrier.", "known_errors": ["Our check against measurements, mostly quoted ones, had only lone atoms in pure metals, with no halogen and only two on a lattice site. It added the interstitials' zero-point energies. For the deepest H's energy against the enthalpy of solution in the bulk, in 14 cases (H), rev-vdW-DF2 was off by a mean 0.11 eV (24% of their mean size), and by 21% in the changes between them, which met our mark. The first figure is 42% in RPBE, 52% in BEEF-vdW and 23% in r²SCAN+rVV10. For the face's state against the deepest, beside the enthalpy of segregation, in 15 cases (C, S, Si and H), rev-vdW-DF2 was off by a mean 0.29 eV (23% of their mean size), and by 56% in the changes between them, which missed our mark. The first figure is 25% in RPBE, 25% in BEEF-vdW and 30% in r²SCAN+rVV10. Those on a lattice site were off by 0.70 eV (50%) and 0.75 eV (79%), against measurements that we had marked beforehand as weak.", "In random samples, the differences between a case's states and tops moved by a mean 0.01 eV (1% of their mean size) and at most 0.10 eV, in 174 cases, with two more k-points each way in rev-vdW-DF2. Lone atoms' formation energies then moved by a mean 0.01 eV (1% of their mean size) and at most 0.14 eV, in 171 cases. The Bader charges' grid wasn't tested.", "Our DFT code, a second code with its own datasets, differed on the energies between states and tops by a mean 0.02 eV (1% of their mean size) and at most 0.14 eV, in 122 cases, and in r²SCAN+rVV10 by a mean 0.02 eV (1% of their mean size) and at most 0.15 eV, in 122 cases. It didn't repeat the formation energies.", "On lattice sites, a larger slab moved those differences in rev-vdW-DF2 by a mean 0.11 eV (13% of their mean size) and at most 0.53 eV, in 18 cases, and the formation energies by a mean 0.09 eV (5% of their mean size) and at most 0.59 eV, in 20 cases.", "Between the atoms, a larger slab moved those differences in rev-vdW-DF2 by a mean 0.08 eV (4% of their mean size) and at most 0.37 eV, in 9 cases, and the formation energies by a mean 0.05 eV (4% of their mean size) and at most 0.20 eV, in 9 cases.", "With three times the starts, on the same potential, 1 of 119 states and 1 of 15 tops were new or over 0.05 eV lower."], "sites": [{"site_under_the_outermost_atoms_Å": 0.0, "the_guest_lies": "beside or over the vacancy, rather than in it", "formation_energy_eV": {"rev-vdW-DF2": 0.12, "RPBE": 0.39, "BEEF-vdW": 0.16, "r²SCAN+rVV10": 0.19, "range": "0.27 eV, 126% of their mean size", "signs": "agree"}, "energy_over_that_at_4.4_Å_eV": {"rev-vdW-DF2": -4.5, "RPBE": -4.65, "BEEF-vdW": -4.74, "r²SCAN+rVV10": -4.73, "range": "0.24 eV, 5% of their mean size", "signs": "agree"}, "in_rev-vdW-DF2": {"move_off_the_site_Å": 1.95, "height_over_the_clean_face's_outermost_atoms_Å": 1.28, "nearest_neighbours_Å": {"W": [2.13, 2.13]}, "bader_charge_e": -0.72, "largest_move_of_a_film_atom_Å": 0.1, "it_and_its_neighbours_Å": "F 0.00 0.00 1.28; W -1.70 0.25 0.02; W 0.81 -1.52 0.02"}}, {"site_under_the_outermost_atoms_Å": 2.2, "the_guest_lies": "in the site", "formation_energy_eV": {"rev-vdW-DF2": 4.07, "RPBE": 4.52, "BEEF-vdW": 4.33, "r²SCAN+rVV10": 4.41, "range": "0.45 eV, 10% of their mean size", "signs": "agree"}, "energy_over_that_at_4.4_Å_eV": {"rev-vdW-DF2": -0.54, "RPBE": -0.52, "BEEF-vdW": -0.56, "r²SCAN+rVV10": -0.51, "range": "0.05 eV, 9% of their mean size", "signs": "agree"}, "in_rev-vdW-DF2": {"move_off_the_site_Å": 0.59, "height_over_the_clean_face's_outermost_atoms_Å": -1.58, "nearest_neighbours_Å": {"W": [2.16, 2.16]}, "bader_charge_e": -0.76, "largest_move_of_a_film_atom_Å": 0.14, "it_and_its_neighbours_Å": "F 0.00 0.00 -1.58; W 1.31 -0.94 -0.14; W -1.33 0.93 -0.14"}}, {"site_under_the_outermost_atoms_Å": 4.4, "the_guest_lies": "beside or over the vacancy, rather than in it", "formation_energy_eV": {"rev-vdW-DF2": 4.61, "RPBE": 5.04, "BEEF-vdW": 4.89, "r²SCAN+rVV10": 4.92, "range": "0.43 eV, 9% of their mean size", "signs": "agree"}, "in_rev-vdW-DF2": {"move_off_the_site_Å": 0.94, "height_over_the_clean_face's_outermost_atoms_Å": -3.83, "nearest_neighbours_Å": {"W": [2.26, 2.27, 2.27, 2.47, 2.47]}, "bader_charge_e": -0.78, "largest_move_of_a_film_atom_Å": 0.08, "it_and_its_neighbours_Å": "F 0.00 0.00 -3.83; W -0.87 -1.23 -2.15; W 0.46 -2.13 -4.49; W -2.16 -0.27 -4.49; W -0.89 1.60 -2.18; W 1.80 -0.30 -2.18"}}], "doubts": ["Some of these results are doubtful; see the notes after them."], "notes_on_the_results": {"doubts": ["The state at 0.0 Å isn't the lowest that was found. A structure with the guest over 2.4 Å from the site lies 0.19 eV lower, in rev-vdW-DF2 on the structures' mesh, and such structures weren't sought for themselves."]}, "run_times": ["rev-vdW-DF2 single points on a crystal at several volumes in VASP (1 atoms): 403 s on 16 vCPUs (AMD EPYC).", "RPBE single points on a crystal at several volumes in VASP (1 atoms): 21 s on 16 vCPUs (AMD EPYC).", "BEEF-vdW single points on a crystal at several volumes in VASP (1 atoms): 228 s on 16 vCPUs (Intel Xeon).", "r²SCAN+rVV10 single points on a crystal at several volumes in VASP (1 atoms): 94 s on 16 vCPUs (AMD EPYC).", "a search with the learned potential PET-MAD, 4 runs (48 atoms): 45 to 75 s each on 16 vCPUs (AMD EPYC).", "rev-vdW-DF2 relaxation of a slab in VASP, with the learned potential PET-MAD choosing the steps, 8 runs (48 atoms): 717 to 1,926 s each on 16 vCPUs (AMD EPYC, Intel Xeon).", "rev-vdW-DF2 single point on a slab in VASP, with Bader's charges by critic2, 5 runs (48 atoms): 610 to 1,262 s each on 16 vCPUs (AMD EPYC, Intel Xeon).", "RPBE, BEEF-vdW and r²SCAN+rVV10 single points on a slab in VASP, 4 runs (48 atoms): 1,947 to 4,475 s each on 16 vCPUs (AMD EPYC).", "rev-vdW-DF2 test for spin in VASP, 4 runs (48 atoms): 1,117 to 1,487 s each on 16 vCPUs (AMD EPYC, Intel Xeon).", "rev-vdW-DF2 relaxation of a molecule, and its single points in four functionals, in VASP, 2 runs (2 atoms): 132 to 278 s each on 16 vCPUs (AMD EPYC, Intel Xeon)."]}